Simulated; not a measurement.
{"formula": "Sr2AgAs2", "space_group": "C2/m", "property": "orbital make-up of the electronic states", "method": {"name": "r²SCAN+rVV10, with Löwdin's projections of the states", "program": "our DFT code", "known_error": "In our tests on 61 crystals, our DFT code and VASP agreed within 0.05 eV on a centre and 1 point on a share nine times in ten, but another choice of orbitals often changes a share by 10 to 60% of itself, and typically moves a centre by 0.1 eV, or by 0.3 for an early metal's d and 0.7 for a metal's p."}, "notes": ["Our DFT code projects the states on free atoms' orbitals, made orthogonal by Löwdin's method, and our own script averages over energy, so counts and shares are approximate.", "A shell's centre is the mean energy of the middle 80% of its filled states, over all its element's atoms, and its marks are the means around their 10% and 90% points. Its count includes its share of the bonds, so a formally empty shell has one too.", "Energies are from the Fermi level, and states are counted down to −12 eV, or −17 for As 4s and As 4p. A shell may have gaps between its marks, so its centre is a mean and needn't be a level. Weight in a distant band can pull a mark far out, and the centre too.", "Densities of states are of both spins, and are converged to about 5%, except beside narrow peaks and in dips. Those at the Fermi level are averaged over about 0.1 eV, so beside a steep edge they take in its tail.", "The rest of the states lies in shells that aren't named, such as most elements' outer s, or in no orbital, as between the atoms. Most metals' empty p shells aren't projected on, so their neighbours' counts and shares take in part of that weight.", "The empty d shell of Sr is projected on for the shares, and not for the counts.", "The d shell of Sr is wide enough to take in part of the neighbours' states, so its weight at the Fermi level can be too high."], "caution": "The crystal's structure or ground state is in some doubt; see the notes after the results.", "structure": {"cell": {"a": 11.603, "b": 4.43, "c": 11.113, "beta": 112.39}, "sites": [["Sr", "4i", 0.0859, 0, 0.4076], ["Sr", "4i", 0.3063, 0, 0.8504], ["Ag", "4i", 0.4197, 0, 0.1823], ["As", "4i", 0.0522, 0, 0.9208], ["As", "4i", 0.3338, 0, 0.3635]], "relaxed_in": "r²SCAN+rVV10", "starting_structure": "a calculated one from the Alexandria database"}, "values": {"filled_shells": {"Ag 4d": {"electrons_per_atom": 9.8, "centre_eV": -5.8, "lower_mark_eV": -6.3, "upper_mark_eV": -4.7}, "As 4s": {"electrons_per_atom": 1.7, "centre_eV": -10.99, "lower_mark_eV": -13.0, "upper_mark_eV": -8.0}, "As 4p": {"electrons_per_atom": 4.5, "centre_eV": -2.72, "lower_mark_eV": -5.6, "upper_mark_eV": -1.2}}, "states_at_the_fermi_level_per_eV_per_atom": 0.015, "mean_states_per_eV_per_atom_in_ranges_from_the_fermi_level": {"−1.5 to 0 eV": 0.26, "−0.3 to 0 eV": 0.016, "0 to 0.3 eV": 0.058, "0 to 1.5 eV": 0.41}, "shares_at_the_fermi_level_percent": {"As 4p": 44, "Sr 4d": 18, "As 4s": 13, "Ag 4d": 5, "the rest": 21}, "states_at_the_fermi_level_per_eV_per_atom_of_its_element": {"Sr 4d": 0.006, "Ag 4d": 0.004, "As 4s": 0.005, "As 4p": 0.016}}, "ground_state": {"method": "r²SCAN+rVV10", "program": "our DFT code", "energy_above_hull_meV_per_atom": 87, "magnetic_order": "none"}, "notes_on_the_results": {"notes": ["Within 1.5 eV of the Fermi level the density of states, per eV and atom and averaged over about 0.1 eV, is highest (0.93) at +0.65 eV. It stays above half of that from +0.43 to +0.97 eV. Within 1.5 eV of the Fermi level it is lowest (0.011) at −0.05 eV.", "The remaining notes are on the crystal's structure and ground state.", "The ground state's bands, in r²SCAN+rVV10, touch or overlap only slightly, and that functional can close a real gap."]}, "run_times": {"this_property": ["Our DFT code, r²SCAN+rVV10 single point with density of states, 2 runs (10 atoms, 9×9×9 k-mesh, 16×16×16 k-mesh for the density of states): 86 s to 4.0 min each on 16 vCPUs.", "Of these, the runs added for the analysis of the shells (methods run: r²SCAN+rVV10) used 23 vCPU-minutes.", "Of these, the runs added for the analysis of the Fermi level (methods run: r²SCAN+rVV10) used 63 vCPU-minutes.", "A calculation may also rest on runs that weren't added for it."]}}